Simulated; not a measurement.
{"formula": "Y6MnSi2S14", "space_group": "P3", "property": "infrared spectrum", "method": {"name": "r²SCAN, from the harmonic vibrations at Γ and the Born charges, with those charges from Berry phases, and with the electronic permittivity in PBEsol+U (U = 3.9 eV on Mn)", "program": "dft", "known_error": "In our tests of r²SCAN on 200 measured infrared and Raman lines of 41 crystals, half of the frequencies were within 1.6% and nine in ten within 7%, soft ones worst, but no intensity was compared with a measurement; none of those tests was on a magnet."}, "notes": ["By symmetry, the optical modes are 22A + 22E, seen in both Raman and infrared spectra.", "Only a few kinds of bond are examined in naming a mode's motion, so it may also stretch others.", "The magnetic order has less symmetry than the atoms, and the modes are averaged over its domains, so any splitting that it causes is left out.", "The lines are at their harmonic, transverse frequencies. Stability away from Γ wasn't calculated. Intensities are areas, averaged over directions and for a mole of the formula as it's written. A relative one has the largest as 100. Brackets give the direction of the field that is absorbed. Only the main shares of the kinetic energy are given.", "The remaining notes are on the crystal's structure and ground state.", "r²SCAN can choose the wrong magnetic order, or give one to a crystal that really has none."], "caution": "The crystal's structure or ground state is in some doubt; see the notes after the results.", "structure": {"cell": {"a": 9.864, "c": 5.675}, "sites": [["Y", "3d", 0.1296, 0.3573, 0], ["Y", "3d", 0.3586, 0.229, 0.5053], ["Mn", "1a", 0, 0, 0.2815], ["Si", "1b", "1/3", "2/3", 0.4115], ["Si", "1c", "2/3", "1/3", 0.9192], ["S", "1b", "1/3", "2/3", 0.7812], ["S", "1c", "2/3", "1/3", 0.2883], ["S", "3d", 0.0909, 0.2503, 0.527], ["S", "3d", 0.1066, 0.5841, 0.2637], ["S", "3d", 0.2498, 0.1569, 0.0433], ["S", "3d", 0.5222, 0.1069, 0.77]], "relaxed_in": "r²SCAN", "starting_structure": "a calculated one from the Materials Project"}, "values": {"infrared_active_lines": 44, "strongest_line_cm-1": 503, "its_intensity_km_per_mol": 1868, "total_intensity_km_per_mol": 12270, "highest_polar_longitudinal_frequency_cm-1": 576, "lines": [{"frequency_cm-1": 63, "symmetry": "A (∥ c)", "relative_intensity": 4, "raman_active": true, "kinetic_energy": "Y 74%, S 24%"}, {"frequency_cm-1": 95, "symmetry": "A (∥ c)", "relative_intensity": 0, "raman_active": true, "kinetic_energy": "Mn 50%, Y 39%"}, {"frequency_cm-1": 95, "symmetry": "E (⊥ c)", "relative_intensity": 2, "raman_active": true, "kinetic_energy": "Y 82%, S 15%"}, {"frequency_cm-1": 102, "symmetry": "E (⊥ c)", "relative_intensity": 1, "raman_active": true, "kinetic_energy": "Y 81%, S 16%"}, {"frequency_cm-1": 106, "symmetry": "E (⊥ c)", "relative_intensity": 0, "raman_active": true, "kinetic_energy": "Y 77%, S 18%"}, {"frequency_cm-1": 109, "symmetry": "A (∥ c)", "relative_intensity": 3, "raman_active": true, "kinetic_energy": "Y 71%, S 21%"}, {"frequency_cm-1": 117, "symmetry": "A (∥ c)", "relative_intensity": 3, "raman_active": true, "kinetic_energy": "Y 66%, S 19%"}, {"frequency_cm-1": 125, "symmetry": "E (⊥ c)", "relative_intensity": 0, "raman_active": true, "kinetic_energy": "Y 62%, Mn 27%"}, {"frequency_cm-1": 134, "symmetry": "E (⊥ c)", "relative_intensity": 0, "raman_active": true, "kinetic_energy": "Y 83%"}, {"frequency_cm-1": 143, "symmetry": "E (⊥ c)", "relative_intensity": 16, "raman_active": true, "kinetic_energy": "S 63%"}, {"frequency_cm-1": 148, "symmetry": "A (∥ c)", "relative_intensity": 33, "raman_active": true, "kinetic_energy": "S 69%, Y 20%"}, {"frequency_cm-1": 155, "symmetry": "E (⊥ c)", "relative_intensity": 36, "raman_active": true, "kinetic_energy": "S 65%, Y 25%"}, {"frequency_cm-1": 161, "symmetry": "A (∥ c)", "relative_intensity": 69, "raman_active": true, "kinetic_energy": "Y 48%, S 43%"}, {"frequency_cm-1": 163, "symmetry": "E (⊥ c)", "relative_intensity": 12, "raman_active": true, "kinetic_energy": "S 56%, Y 24%, Si 20%"}, {"frequency_cm-1": 164, "symmetry": "A (∥ c)", "relative_intensity": 6, "raman_active": true, "kinetic_energy": "Y 61%, S 29%"}, {"frequency_cm-1": 178, "symmetry": "E (⊥ c)", "relative_intensity": 15, "raman_active": true, "kinetic_energy": "S 59%, Y 27%"}, {"frequency_cm-1": 186, "symmetry": "A (∥ c)", "relative_intensity": 1, "raman_active": true, "kinetic_energy": "S 54%, Y 36%"}, {"frequency_cm-1": 190, "symmetry": "E (⊥ c)", "relative_intensity": 14, "raman_active": true, "kinetic_energy": "S 78%, Y 16%"}, {"frequency_cm-1": 196, "symmetry": "A (∥ c)", "relative_intensity": 5, "raman_active": true, "kinetic_energy": "Y 69%, S 30%"}, {"frequency_cm-1": 197, "symmetry": "E (⊥ c)", "relative_intensity": 7, "raman_active": true, "kinetic_energy": "S 87%"}, {"frequency_cm-1": 203, "symmetry": "E (⊥ c)", "relative_intensity": 24, "raman_active": true, "kinetic_energy": "S 84%"}, {"frequency_cm-1": 212, "symmetry": "E (⊥ c)", "relative_intensity": 24, "raman_active": true, "kinetic_energy": "S 77%"}, {"frequency_cm-1": 213, "symmetry": "A (∥ c)", "relative_intensity": 0, "raman_active": true, "kinetic_energy": "S 87%", "motion": "turns SiS₄ groups"}, {"frequency_cm-1": 223, "symmetry": "A (∥ c)", "relative_intensity": 0, "raman_active": true, "kinetic_energy": "S 86%", "motion": "turns SiS₄ groups"}, {"frequency_cm-1": 232, "symmetry": "A (∥ c)", "relative_intensity": 11, "raman_active": true, "kinetic_energy": "S 77%", "motion": "stretches Mn–S"}, {"frequency_cm-1": 234, "symmetry": "E (⊥ c)", "relative_intensity": 7, "raman_active": true, "kinetic_energy": "S 89%", "motion": "bends SiS₄ groups"}, {"frequency_cm-1": 237, "symmetry": "E (⊥ c)", "relative_intensity": 24, "raman_active": true, "kinetic_energy": "S 92%", "motion": "bends SiS₄ groups"}, {"frequency_cm-1": 244, "symmetry": "A (∥ c)", "relative_intensity": 0, "raman_active": true, "kinetic_energy": "S 81%, Y 15%"}, {"frequency_cm-1": 249, "symmetry": "A (∥ c)", "relative_intensity": 4, "raman_active": true, "kinetic_energy": "S 93%"}, {"frequency_cm-1": 250, "symmetry": "E (⊥ c)", "relative_intensity": 45, "raman_active": true, "kinetic_energy": "S 87%"}, {"frequency_cm-1": 274, "symmetry": "A (∥ c)", "relative_intensity": 0, "raman_active": true, "kinetic_energy": "S 95%"}, {"frequency_cm-1": 281, "symmetry": "E (⊥ c)", "relative_intensity": 43, "raman_active": true, "kinetic_energy": "S 91%"}, {"frequency_cm-1": 283, "symmetry": "E (⊥ c)", "relative_intensity": 58, "raman_active": true, "kinetic_energy": "S 90%"}, {"frequency_cm-1": 285, "symmetry": "A (∥ c)", "relative_intensity": 0, "raman_active": true, "kinetic_energy": "S 95%"}, {"frequency_cm-1": 302, "symmetry": "A (∥ c)", "relative_intensity": 20, "raman_active": true, "kinetic_energy": "S 83%", "motion": "bends SiS₄ groups"}, {"frequency_cm-1": 309, "symmetry": "E (⊥ c)", "relative_intensity": 0, "raman_active": true, "kinetic_energy": "S 93%"}, {"frequency_cm-1": 313, "symmetry": "A (∥ c)", "relative_intensity": 0, "raman_active": true, "kinetic_energy": "S 87%", "motion": "bends SiS₄ groups"}, {"frequency_cm-1": 315, "symmetry": "E (⊥ c)", "relative_intensity": 5, "raman_active": true, "kinetic_energy": "S 94%"}, {"frequency_cm-1": 401, "symmetry": "A (∥ c)", "relative_intensity": 0, "raman_active": true, "kinetic_energy": "S 99%", "motion": "stretches Si–S symmetrically"}, {"frequency_cm-1": 402, "symmetry": "A (∥ c)", "relative_intensity": 0, "raman_active": true, "kinetic_energy": "S 100%", "motion": "stretches Si–S symmetrically"}, {"frequency_cm-1": 503, "symmetry": "E (⊥ c)", "relative_intensity": 100, "raman_active": true, "kinetic_energy": "Si 60%, S 40%", "motion": "stretches Si–S antisymmetrically"}, {"frequency_cm-1": 523, "symmetry": "E (⊥ c)", "relative_intensity": 0, "raman_active": true, "kinetic_energy": "Si 59%, S 40%", "motion": "stretches Si–S antisymmetrically"}, {"frequency_cm-1": 559, "symmetry": "A (∥ c)", "relative_intensity": 58, "raman_active": true, "kinetic_energy": "Si 60%, S 40%", "motion": "stretches Si–S antisymmetrically"}, {"frequency_cm-1": 565, "symmetry": "A (∥ c)", "relative_intensity": 4, "raman_active": true, "kinetic_energy": "Si 62%, S 38%", "motion": "stretches Si–S antisymmetrically"}]}, "ground_state": {"method": "r²SCAN", "program": "dft", "energy_above_hull_meV_per_atom": 0, "magnetic_order": "antiferromagnetic"}, "notes_on_the_results": {"notes": ["HSE06 gave no electronic permittivity. The electrons settled in another magnetic state. So PBEsol stood in for HSE06, with a U of 3.9 eV on Mn. In our tests PBEsol+U's value was 8 to 34% above HSE06's in seven magnets, and 81% in one with a narrow gap, so it doesn't compare well with another crystal's in HSE06.", "The Born charges, as means over directions and each element's atoms, are 3.96 for Y, 2.23 for Mn, 2.95 for Si and −2.28 for S. A line's dipole needn't follow from the mean Born charges, since their principal values run from 3.29 to 4.79 for Y and from −3.08 to −1.56 for S.", "The remaining notes are on the crystal's structure and ground state.", "Without a U, the gap in r²SCAN of a compound with moments on an open d shell can be several times too narrow."]}, "run_times": {"this_property": ["r²SCAN finite-difference Γ-point phonons with their ground state (46 atoms, 3×3×3 k-mesh, spin-polarised): 2.6 h on 16 vCPUs (AMD EPYC).", "r²SCAN single point with Berry-phase polarisation, 139 runs (46 atoms, 3×3×3 k-mesh, spin-polarised): 38 s to 2.0 min each on 16 vCPUs, summing to 2.3 h.", "HSE06 single point (46 atoms, 8 k-points, spin-polarised): 2.5 min on 16 vCPUs (AMD EPYC).", "HSE06 DFPT permittivity and Born charges with their ground state (46 atoms, 8 k-points, spin-polarised): 5.1 h on 32 vCPUs (AMD EPYC).", "PBEsol+U single point, 2 runs (46 atoms, spin-polarised): 18 s (12 k-points) and 61 s (48 k-points) on 16 vCPUs (AMD EPYC).", "PBEsol+U single point with band energies, 3 runs (46 atoms, 48 k-points, spin-polarised): from 93 s (bands at 15 k-points) to 3.4 min (bands at 82 k-points) on 16 vCPUs (AMD EPYC), summing to 8.3 min.", "PBEsol+U DFPT permittivity and Born charges with their ground state (46 atoms, 3×3×3 k-mesh, further k-points of its own for the field's response, spin-polarised): 6.8 min on 16 vCPUs (AMD EPYC).", "Together these used 246 vCPU-hours."]}}